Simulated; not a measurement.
{"formula": "Li4Pt3O8", "space_group": "R-3m", "property": "spin–orbit splittings at the band edges", "method": {"name": "r²SCAN with spin–orbit coupling", "program": "dft", "known_error": "In our tests on 11 semiconductors with no atom heavier than tellurium, r²SCAN's split-off energies were typically 5% under the measured ones (in Carrier and Wei, arXiv:cond-mat/0403409), while its gaps are usually too narrow, and its spin splittings have had only one test against measurement (Sakano et al., arXiv:1205.3005)."}, "notes": ["The bands, and so the gap, were made self-consistent with spin–orbit coupling, with no atom moved.", "The crystal has an inversion, which with time reversal keeps every level twofold, so no band's spins are split.", "Coordinates of k are in the reciprocal axes of the conventional cell.", "The remaining notes are on the crystal's structure and ground state.", "In our tests on compounds of Rh, Ir, Pd, Pt or Au with oxygen or a halogen, the gap in r²SCAN was typically 30 to 50% narrower than HSE06's, which may itself be too wide."], "structure": {"cell": {"a": 6.027, "c": 15.127}, "sites": [["Li", "3a", 0, 0, 0], ["Li", "3b", 0, 0, 0.5], ["Li", "6c", 0, 0, 0.3591], ["Pt", "9d", 0.5, 0, 0.5], ["O", "6c", 0, 0, 0.2328], ["O", "18h", 0.1611, 0.8389, 0.0938]], "relaxed_in": "r²SCAN", "starting_structure": "a calculated one from the Alexandria database"}, "values": {"r²SCAN_gap_without_the_coupling_eV": 1.71, "r²SCAN_gap_with_the_coupling_eV": 1.75, "valence_top_at": "near k = (0, 0.29, 1.33)", "conduction_bottom_at": "near k = (0, 0.46, 1.04)", "valence_spin_splitting_meV": 0, "valence_spin_splitting_coefficient_α_eV_Å": 0, "conduction_spin_splitting_meV": 0, "conduction_spin_splitting_coefficient_α_eV_Å": 0}, "ground_state": {"method": "r²SCAN", "program": "dft", "energy_above_hull_meV_per_atom": 40, "magnetic_order": "none"}, "notes_on_the_results": {"notes": ["Without the coupling, neither edge is a threefold level that lies clear of the other bands, so no split-off energy is given."]}, "run_times": {"this_property": ["r²SCAN+SOC single point with band energies (15 atoms, 4×4×4 k-mesh, with a search for the band edges over many further k-points): 7 s on 16 vCPUs (Intel Xeon)."]}}